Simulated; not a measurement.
{"formula": "EuAu2Ge2", "space_group": "I4/mmm", "property": "Mössbauer parameters", "of": {"nucleus": "197Au"}, "method": {"name": "r²SCAN", "program": "dft", "known_error": "Those of linear gold(I) were 11 to 38% too small, and those of square-planar gold(III) up to 1.9 mm/s off, most of all where the measured one is near zero. These runs use the DFT code's usual PAW data, as the ground state did."}, "notes": ["The hyperfine field rests on the calculated magnetic order, leaves out its orbital and dipolar parts, which can be as large, and isn't given as a value. It has hardly been tested at this nucleus, and may be several times off.", "Spin–orbit coupling is left out, which can move the gradients at and beside Eu and Au. In our tests it moved some heavy elements' by next to nothing, and Bi's in Bi₂Se₃ by over half.", "The gradients are those of the magnetic state, whose order, uneven filling of the orbitals or slight distortion can give a site a gradient or an asymmetry that the structure's symmetry forbids.", "The remaining notes are on the crystal's structure and ground state.", "r²SCAN puts Eu's filled 4f levels too high, which narrows the gap of a compound of divalent Eu or closes it, and its volume can be 5% too small.", "r²SCAN can choose the wrong magnetic order in a metal."], "structure": {"cell": {"a": 4.477, "c": 10.39}, "sites": [["Eu", "2a", 0, 0, 0], ["Au", "4d", 0, 0.5, 0.25], ["Ge", "4e", 0, 0, 0.3817]], "relaxed_in": "r²SCAN", "starting_structure": "a calculated one from the Materials Project"}, "values": {"sites": {"Au": {"isomer_shift_mm_per_s": null, "quadrupole_splitting_mm_per_s": -0.54, "Vzz_1e21_V_per_m2": -5.11, "asymmetry": 0.01, "Vzz_axis": "along c", "contact_hyperfine_field_T": null}}}, "ground_state": {"method": "r²SCAN", "program": "dft", "energy_above_hull_meV_per_atom": 0, "magnetic_order": "antiferromagnetic"}, "notes_on_the_results": {"notes": ["The parameters are for atoms at rest. Velocities are for the γ ray of 77.3 keV. The splitting has the sign of eQVzz, for the ground level's tabulated quadrupole moment Q of +547 mb (Stone, IAEA, INDC(NDS)-0833, 2021).", "At Au the isomer shift comes out as +2.10 mm/s.", "At Au the calculation gives a contact hyperfine field of size 5.8 T.", "By Löwdin's projections in the DFT code, Au's d orbitals hold 9.61 electrons, and dxy + dx²−y² − (dxz + dyz)/2 − dz² is +0.02, with z along the axis of Vzz. These counts move charge from anions to cations, so they compare only between sites with like neighbours, and to about 0.03 electron. A positive imbalance makes Vzz more positive, but uneven p orbitals, which aren't counted, often outweigh it.", "The isomer shift is against a source in Pt, from the density at the nucleus by a straight line that is fitted to the measured shifts of 12 sites. It misses those by nearly a fifth of their range, so the shift isn't given as a value.", "The remaining notes are on the crystal's structure and ground state.", "Spin–orbit coupling takes the ground state's density of states at the Fermi level from 0.44 to 0.55 per eV per atom."]}, "run_times": {"this_property": ["r²SCAN single point with electric field gradients (10 atoms, 1,920 k-points, spin-polarised): 1.8 min on 16 vCPUs (Intel Xeon).", "r²SCAN single point with electric field gradients on a coarser k-mesh as a check (10 atoms, 972 k-points, spin-polarised): 57 s on 16 vCPUs (Intel Xeon).", "r²SCAN single point (10 atoms, 512 k-points, spin-polarised): 77 s on 16 vCPUs (AMD EPYC).", "Together these used 64 vCPU-minutes."]}}